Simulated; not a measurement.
{"formula": "Sr3Zn2Ge2", "space_group": "C2/m", "property": "optical response and colour of a metal", "method": {"name": "r²SCAN", "program": "dft", "known_error": "In our tests on 21 metals, its reflectance near 633 nm missed the measured one by 4 percentage points in the median, but by 19 to 28 in copper, TiN and AuAl₂, and in an earlier test by 38 in VN."}, "notes": ["The spectrum is that of independent particles, without local fields or spin–orbit coupling. The free electrons' damping isn't calculated, but taken as 0.1 eV. The transitions between bands are smeared by 0.1 eV, and their lifetimes, which would smooth peaks and dips, are left out.", "A reflectance is a flat surface's at normal incidence, and the colour is that of its mirror reflection in daylight. They and ε are means over polarisations. The film is free-standing and has that mean ε, and the sunlight is AM1.5G. The sphere is far smaller than the wavelength, and a value for a range is a mean over photon energy. The dip is the lowest clear local minimum from 390 to 750 nm, and its place is only rough.", "The lowest plasmon is taken as the first energy at which ε₁ rises through zero with an ε₂ under 2, or under 5 if that zero is sharp. The strongest peak of energy loss can lie far higher. Over 8 eV ε₁ often grazes zero, so the plasmon can be many eV wide, and another zero could have counted. Its energy hasn't been tested against measurement."], "structure": {"cell": {"a": 11.484, "b": 4.723, "c": 7.542, "beta": 111.15}, "sites": [["Sr", "2a", 0, 0, 0], ["Sr", "4i", 0.1707, 0, 0.624], ["Zn", "4i", 0.307, 0, 0.0714], ["Ge", "4i", 0.4758, 0, 0.6634]], "relaxed_in": "r²SCAN", "starting_structure": "a calculated one from the Alexandria database"}, "values": {"unscreened_plasma_energy_of_free_electrons_eV": 2.66, "least_unscreened_plasma_energy_over_polarisations_eV": 1.86, "polarisation_of_plasmon_and_onset": "in the direction in which the crystal conducts best", "lowest_plasmon_eV": 11.58, "interband_onset_eV": null, "reflectance_percent": {"450 nm": 41, "550 nm": 45, "633 nm": 46, "650 nm": 46}, "permittivity_at_633_nm": {"ε1": 3.3, "ε2": 16}, "dip_in_reflectance": {"wavelength_nm": 420, "reflectance_percent": 40}, "interband_ε2": {"0.5 eV": 20, "0.75 eV": 17, "1 eV": 14, "1.25 eV": 11, "1.5 eV": 13, "2 eV": 15, "3 eV": 9.9, "5 eV": 5.6}, "colour_CIELAB": {"L*": 73, "a*": -1, "b*": 4, "C*": 4}, "sunlight_absorbed_by_an_opaque_piece_percent": 55, "daylight_through_a_10_nm_film_percent": 33, "width_of_hyperbolic_range_eV": 0.0, "absorption_of_a_small_sphere_in_water_um2_per_um3": {"400 to 700 nm": 18, "700 to 1350 nm": 7.2}, "mean_interband_ε2_from_800_to_2500_nm": 14}, "ground_state": {"method": "r²SCAN", "program": "dft", "energy_above_hull_meV_per_atom": 86, "magnetic_order": "none"}, "notes_on_the_results": {"notes": ["The free electrons' plasma energy is 2.66 eV (3.1 at 21° from c, 2.9 along b and 1.9 at 42° from a). The plasmon is given for light polarised in the direction in which the crystal conducts best. That polarisation's ε₁ first rises through zero at 0.74 eV, but with an ε₂ of 21 that is too damped to count as a plasmon. The lowest zero that is sharp, or has little loss, is the plasmon at 11.58 eV.", "Up to 8 eV, the mean ε₂ of the transitions between bands has a local peak of 16 at 1.8 eV. For light polarised in the direction in which the crystal conducts best, the ε₂ of the transitions between bands is already over 1 at 0.3 eV, the lowest energy that is looked at, so no onset is given. A clear window, in which it stays under 1 just above the plasmon, is looked for only where the plasmon lies under 5 eV.", "At 633 nm, by axis, ε is −0.11 + 21i nearly perpendicular to the ab plane, 4.3 + 11i along b and 5.8 + 16i at 6° from a. Depending on the polarisation, the reflectance runs from 39 to 54%, a contrast of 16 points by the unrounded values.", "The absorption of a small sphere of it in water has no strong, clear peak between 0.5 and 5 eV, but rises to 85 μm² per μm³ by 5 eV. The sphere's plasmon needs ε₁ near −3.5 and a small ε₂.", "From 1.96 eV to 4.74 eV, ε₁ is negative for one polarisation and positive for another, and that is the widest of several such stretches. But to count as hyperbolic it has to be larger in size than ε₂ in both, and no such range is 0.05 eV wide. Within that stretch it comes nearest at 2.60 eV, where ε is −4.2 + 11i nearly perpendicular to the ab plane and 3.2 + 8.1i along b."]}, "run_times": {"this_property": ["r²SCAN single point with independent-particle optics (7 atoms, 360 k-points, 110 bands, k·p interpolation between the k-points): 97 s on 4 vCPUs (AMD EPYC)."]}}